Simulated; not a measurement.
{"formula": "Mg4P6N12S", "space_group": "I-43m", "property": "surface energy and band edges", "of": {"face": "(1 0 0)", "terminations": ["2 P, with 2 Mg at 0.65 Å beneath it as cut", "2 Mg, with 4 N at 0.24 Å beneath it as cut"]}, "method": {"name": "r²SCAN on a slab", "program": "dft"}, "notes": ["The cut breaks 5.8 Mg–N (2.07 Å) and 5.8 P–N (1.63 Å) bonds per nm², for the two new faces together.", "The slab's two sides differ, so its energy and stress are their means, and any pair of numbers is in the order of the terminations.", "The slab is bare and stoichiometric. A learned potential (PET-OMat) chose its cut.", "The remaining notes are on the crystal's structure and ground state.", "The gap in r²SCAN is typically 20 to 30% too narrow, by our tests."], "caution": "Some of these results are doubtful; see the notes after them.", "values": {"mean_surface_energy_J_per_m2": null, "ionisation_energy_eV": null, "electron_affinity_eV": null}, "structure": {"cell": {"a": 8.285}, "sites": [["Mg", "8c", 0.1713, 0.1713, 0.1713], ["P", "12d", 0.25, 0.5, 0], ["N", "24g", 0.1428, 0.1428, 0.4173], ["S", "2a", 0, 0, 0]], "relaxed_in": "r²SCAN", "starting_structure": "a measured one from the Crystallography Open Database", "slab": {"atoms": 115, "thickness_A": 20.7, "surface_cell": {"a": 8.29, "b": 8.29, "gamma": 90.0}}}, "ground_state": {"method": "r²SCAN", "program": "dft", "energy_above_hull_meV_per_atom": 0, "magnetic_order": "none"}, "notes_on_the_results": {"notes": ["As cut, the slab has an electric field inside, from a polar cut or from charge that passes between its sides, and it wasn't relaxed. Another termination of this face needn't have one. Such a field tilts a slab's levels, and makes its energy depend on its thickness. So its figures are unreliable, and none is given as a value."], "on_the_method": {"known_error": "None applies, since it gives no value."}}, "run_times": {"this_property": ["The learned potential PET-OMat, first guess at the structure, which DFT may not use (23 atoms): 9 s on 4 vCPUs (AMD EPYC).", "The learned potential PET-OMat, screening and relaxations of candidate slabs, 4 runs: from 1.8 min (at most 128 atoms, 1 face) to 4.8 min (at most 200 atoms, 2 faces) on 16 vCPUs (Intel Xeon), summing to 14 min.", "r²SCAN single point, 19 runs: from 19 s (69 atoms, 9 k-points, cell with vacuum) to 12 min (138 atoms, 40 k-points, cell with vacuum) on 16 vCPUs, summing to 43 min.", "r²SCAN single point, 5 runs: from 12 s (23 atoms, 54 k-points) to 68 s (46 atoms, 30 k-points) on 4 vCPUs (AMD EPYC), summing to 2.7 min.", "r²SCAN relaxation in a fixed cell, 7 runs (cell with vacuum): from 25 s (69 atoms, 4 k-points, 6 steps) to 8.7 min (138 atoms, 24 k-points, 8 steps) on 16 vCPUs (AMD EPYC), summing to 17 min.", "r²SCAN single point with band energies, 3 runs (cell with vacuum): from 83 s (115 atoms, 9 k-points, bands at 16 k-points) to 9.7 min (138 atoms, 40 k-points, bands at 17 k-points) on 16 vCPUs (AMD EPYC), summing to 14 min.", "r²SCAN single point with band energies (23 atoms, 3×3×3 k-mesh, bands at 1 k-point): 9 s on 4 vCPUs (AMD EPYC).", "HSE06 single point with band energies (23 atoms, 3×3×3 k-mesh, bands at 2 k-points): 22 s on 16 vCPUs (AMD EPYC).", "HSE06 single point, 3 runs (cell with vacuum): from 29 min (69 atoms, 4 k-points) to 3.2 h (92 atoms, 6 k-points) on 16 vCPUs (AMD EPYC), summing to 4.5 h.", "Together these used 97 vCPU-hours.", "These runs were for 6 cuts of its faces together."]}}